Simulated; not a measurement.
{"formula": "NaPuO(PO4)", "space_group": "C2/c", "property": "magnetic ground state among collinear orders", "method": {"name": "r²SCAN+U (U = 1 eV on Pu)", "program": "dft", "known_error": "Our tests don't give its error for the magnetic order of a compound of Np or Pu, and it can choose the wrong order, or give one to a crystal that really has none."}, "notes": ["The moments are spins alone, and a site's is that within a sphere whose radius is about 0.4 of its atom's shortest bond.", "A label such as O1 counts that element's sites, in the structure's order.", "The values with spin–orbit coupling rest on a further run, with no atom moved and the spins started along c. All the others leave it out. A small change in an actinide's spin doesn't show that the coupling matters little.", "The moments on plutonium are the spins alone, without the orbital moment, which opposes the spin and is usually as large or larger. The real moments on plutonium, and their order, may be quite different, or they may vanish."], "caution": "Some of these results are doubtful; see the notes after them.", "values": {"magnetic_order": "ferromagnetic", "kind_of_order_is_decided_in_this_method": false, "net_moment_μB_per_formula_unit": 4.0, "magnetisation_T": 0.4, "site_moments_μB": {"Pu": 3.48, "O1": -0.1}, "with_spin_orbit": {"sizes_of_spin_moments_μB": {"Pu": 3.3}, "net_spin_moment_μB_per_formula_unit": 3.84}, "without_it_on_the_same_k_points": {"sizes_of_spin_moments_μB": {"Pu": 3.48}, "net_spin_moment_μB_per_formula_unit": 4.0}, "list_of_orders": [{"order": "parallel spins", "energy_meV_per_magnetic_atom": 0}, {"order": "spins opposed in none of the Pu–Pu pairs at 3.88 Å and half at 5.81 Å", "energy_meV_per_magnetic_atom": 0.1}, {"order": "spins opposed in none of the Pu–Pu pairs at 3.88 Å and all at 5.81 Å", "energy_meV_per_magnetic_atom": 0.3}, {"order": "spins opposed in half of the Pu–Pu pairs at 3.88 Å and half at 5.81 Å", "energy_meV_per_magnetic_atom": 8.6}, {"order": "spins opposed in all of the Pu–Pu pairs at 3.88 Å and all at 5.81 Å", "energy_meV_per_magnetic_atom": 14.0}]}, "structure": {"cell": {"a": 7.306, "b": 9.034, "c": 7.762, "beta": 115.09}, "sites": [["Na", "4e", 0, 0.3374, 0.25], ["Pu", "4a", 0, 0, 0], ["P", "4e", 0, 0.6701, 0.25], ["O", "4e", 0, 0.0876, 0.25], ["O", "8f", 0.085, 0.2314, 0.6381], ["O", "8f", 0.1658, 0.4329, 0.8883]], "relaxed_in": "r²SCAN+U (U = 1 eV on Pu)", "starting_structure": "a calculated one from the Alexandria database"}, "ground_state": {"method": "r²SCAN+U", "program": "dft", "energy_above_hull_meV_per_atom": 36}, "notes_on_the_results": {"notes": ["By their coarse meshes of k-points, the list's energies can be several meV off.", "The magnetic order is undecided, since the lowest states are too close to rank with confidence. One of them has opposed spins and no net moment, and the values are for another.", "This is the lowest state found from nine collinear starts. The list's distances and energies, per Pu, are from rougher runs with fewer k-points, on the structure relaxed from parallel spins. With the full k-points, and relaxed only where that promised a gain, the best other state lies within 0.1 meV per Pu of it. The list leaves out further states, from +8.7 up.", "The electrons with a U may settle in several states, and this is the lowest that a search found in this cell."]}}